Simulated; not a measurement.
{"formula": "CuTe", "space_group": "P-3m1", "property": "orbital make-up of the electronic states", "method": {"name": "r²SCAN+rVV10, with Löwdin's projections of the states", "program": "our DFT code", "known_error": "In our tests on 61 crystals, our DFT code and VASP agreed within 0.05 eV on a centre and 1 point on a share nine times in ten, but another choice of orbitals often changes a share by 10 to 60% of itself, and typically moves a centre by 0.1 eV, or by 0.3 for an early metal's d and 0.7 for a metal's p."}, "notes": ["Our DFT code projects the states on free atoms' orbitals, made orthogonal by Löwdin's method, and our own script averages over energy, so counts and shares are approximate.", "A shell's centre is the mean energy of the middle 80% of its filled states, over all its element's atoms, and its marks are the means around their 10% and 90% points. Its count includes its share of the bonds, so a formally empty shell has one too.", "Energies are from the Fermi level, and states are counted down to −12 eV, or −17 for Te 5s and Te 5p. A shell may have gaps between its marks, so its centre is a mean and needn't be a level. Weight in a distant band can pull a mark far out, and the centre too.", "Densities of states are of both spins, and are converged to about 5%, except beside narrow peaks and in dips. Those at the Fermi level are averaged over about 0.1 eV, so beside a steep edge they take in its tail.", "The rest of the states lies in shells that aren't named, such as most elements' outer s, or in no orbital, as between the atoms. Most metals' empty p shells aren't projected on, so their neighbours' counts and shares take in part of that weight.", "These states are calculated without spin–orbit coupling, which would split Te 5p."], "values": {"filled_shells": {"Cu 3d": {"electrons_per_atom": 9.7, "centre_eV": -3.02, "lower_mark_eV": -4.2, "upper_mark_eV": -1.7}, "Te 5s": {"electrons_per_atom": 1.9, "centre_eV": -11.3, "lower_mark_eV": -12.2, "upper_mark_eV": -6.4}, "Te 5p": {"electrons_per_atom": 4.4, "centre_eV": -2.94, "lower_mark_eV": -5.3, "upper_mark_eV": -0.6}}, "states_at_the_fermi_level_per_eV_per_atom": 0.52, "mean_states_per_eV_per_atom_in_ranges_from_the_fermi_level": {"−1.5 to 0 eV": 0.75, "−0.3 to 0 eV": 0.55, "0 to 0.3 eV": 0.54, "0 to 1.5 eV": 0.33}, "shares_at_the_fermi_level_percent": {"Te 5p": 69, "Cu 3d": 25, "Te 5s": 1, "the rest": 5}, "states_at_the_fermi_level_per_eV_per_atom_of_its_element": {"Cu 3d": 0.26, "Te 5s": 0.008, "Te 5p": 0.73}}, "structure": {"cell": {"a": 3.88, "c": 7.199}, "sites": [["Cu", "2d", "1/3", "2/3", 0.0914], ["Te", "2d", "1/3", "2/3", 0.7326]], "relaxed_in": "r²SCAN+rVV10", "starting_structure": "a calculated one from the Alexandria database"}, "ground_state": {"method": "r²SCAN+rVV10", "program": "our DFT code", "energy_above_hull_meV_per_atom": 8, "magnetic_order": "none"}, "notes_on_the_results": {"notes": ["Within 1.5 eV of the Fermi level the density of states, per eV and atom and averaged over about 0.1 eV, is highest (1.15) at −1.00 eV. Within 1.5 eV of the Fermi level it is lowest (0.032) at the upper end of that range.", "The remaining notes are on the crystal's structure and ground state.", "The crystal lies 8 meV per atom above another structure of this formula, a measured one (COD 1526237) in space group Pmmn."]}, "run_times": {"this_property": ["Our DFT code, r²SCAN+rVV10 single point with density of states (4 atoms, 605 k-points, 3,600-point k-mesh for the density of states): 8 s on 16 vCPUs (AMD EPYC)."]}}